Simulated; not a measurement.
{"material": "Cu(001) on Ta₃N₅(110) (pseudobrookite structure)", "family": "metal films on covalent crystals", "design": {"metal": "Cu(001)", "substrate": "Ta3N5(110)"}, "interface": "Cu(001) on Ta₃N₅(110) (pseudobrookite structure)", "metal_structure": "fcc", "model": "A clean film on a clean face, at 0 K. It is strained to a common cell with at least six of its atoms to a layer, and never to a smaller one or a multiple of that, even where the two lattices match, so it usually meets the face at many different sites. The work of adhesion is the work to part them, or twice the metal's surface energy if that is less. The contact angle follows from it by the Young–Dupré equation.", "method": "r²SCAN+rVV10 with PAW at 450 eV, in the DFT code. The learned potential PET-MAD searched for the face's reconstruction and the film's placing, and DFT relaxed the lowest that it found, with the ceramic's lower half held and the film's outer layers rigid. There is no dipole correction. Each material's crystal and surface energy, and an insulator's band edges, were calculated once beforehand, and aren't among this design's timed runs.", "check_against_measurements": {"summary": "This method failed its check. The work of adhesion was compared with published wetting, mostly read at second hand. Nearly all is of liquid drops, whose works were divided by 0.78, the median ratio of the liquids' measured tensions to the calculated surface energies. On 27 pairs, changes were 0.65 J/m² off, where 0.45 was allowed and predicting none gives 0.61, and the values were 0.7 J/m² too high on average, perhaps because the measured faces were oxidised. Changes of metal on one crystal were 0.44 off, against 0.70, and changes of crystal 0.92, against 0.36. The angle was not scored, and the height and the barrier are unchecked. Only six of the listed crystals were compared, and no film of Sb, Bi or a compound.", "properties": {}}, "warnings": ["A barrier below about 1 eV may be no barrier at all, since r²SCAN's Fermi level stops near its own conduction edge, which lies up to 0.8 eV below HSE06's."], "work_of_adhesion_J_per_m2": 1.64, "work_to_part_J_per_m2": 1.64, "work_to_part_before_sides_relax_J_per_m2": 1.97, "work_to_part_by_PET_MAD_J_per_m2": 1.26, "contact_angle_degrees": 101, "metal_surface_energy_J_per_m2": 2.02, "ceramic_surface_energy_mean_of_both_faces_J_per_m2": 1.48, "first_layer_above_highest_ceramic_atom_angstrom": 1.64, "first_layer_to_nearest_ceramic_atom": {"Cu–N": {"least_angstrom": 1.88, "mean_angstrom": 2.45}, "Cu–Ta": {"least_angstrom": 2.6, "mean_angstrom": 2.95}}, "in_the_top_angstrom_of_a_cell_of_the_bare_face": "5 N and 3 Ta", "area_angstrom2": 112.4, "film_principal_strains": [0.0546, -0.0108], "angle_as_laid_between_film_shortest_in_plane_bond_and_face_shortest_repeat_degrees": 13.2, "k_mesh": [3, 3, 1], "electron_barrier_with_HSE06_edges_eV": 0.35, "ceramic_HSE06_gap_on_its_mesh_eV": 2.29, "barrier_range_over_the_middle_atoms_eV": 0.19, "barrier_definition": "The bulk's HSE06 conduction edge, lined up on the electrostatic potential at the slab's middle atoms, less the slab's r²SCAN+rVV10 Fermi level. The range is the span of those atoms' line-ups. That span is between single sites of a thin, relaxed slab, and isn't the mean's error. In 173 test designs the innermost atoms alone moved the mean by at most about 0.25 eV.", "bulk_HSE06_and_r2SCAN_edges_seconds_on_16_CPUs": 50, "crystals": ["Ta₃N₅ is indexed in Cmcm, with a = 3.869 Å, b = 10.242 Å, c = 10.269 Å, as DFT relaxed it. It started from the Crystallography Open Database's entry 1005006, which PET-MAD relaxed first."], "structure_relaxed_by_PET_MAD": {"cell_angstrom": [[-10.269, 0.0, 0.0], [0.0, -10.948, 0.0], [0.0, 0.0, 27.521]], "elements": ["N", "N", "N", "N", "N", "N", "Ta", "Ta", "Ta", "Ta", "Ta", "Ta", "N", "N", "N", "N", "N", "N", "N", "N", "Ta", "Ta", "Ta", "Ta", "Ta", "Ta", "N", "N", "N", "N", "N", "N", "N", "N", "N", "N", "N", "N", "Ta", "Ta", "Ta", "Ta", "Ta", "Ta", "N", "N", "N", "N", "N", "N", "N", "N", "Ta", "Ta", "Ta", "Ta", "Ta", "Ta", "N", "N", "N", "N", "N", "N", "N", "N", "N", "N", "N", "N", "Ta", "Ta", "Ta", "Ta", "Ta", "Ta", "N", "N", "N", "N", "N", "N", "N", "N", "Ta", "Ta", "Ta", "Ta", "Ta", "Ta", "N", "N", "N", "N", "N", "N", "Cu", "Cu", "Cu", "Cu", "Cu", "Cu", "Cu", "Cu", "Cu", "Cu", "Cu", "Cu", "Cu", "Cu", "Cu", "Cu", "Cu", "Cu", "Cu", "Cu", "Cu", "Cu", "Cu", "Cu", "Cu", "Cu", "Cu", "Cu", "Cu", "Cu", "Cu", "Cu", "Cu", "Cu", "Cu", "Cu", "Cu", "Cu", "Cu", "Cu", "Cu", "Cu", "Cu", "Cu", "Cu", "Cu", "Cu", "Cu", "Cu", "Cu", "Cu", "Cu", "Cu", "Cu", "Cu", "Cu", "Cu", "Cu", "Cu", "Cu", "Cu", "Cu", "Cu", "Cu", "Cu", "Cu", "Cu", "Cu"], "positions_angstrom": [[-0.776, -5.438, 5.5], [-0.776, -10.912, 5.5], [-4.36, -5.437, 5.501], [-4.36, -10.912, 5.501], [-7.702, -0.649, 5.829], [-7.702, -6.123, 5.829], [-2.567, -0.796, 6.057], [-2.567, -6.27, 6.057], [-5.754, -1.331, 6.212], [-5.754, -6.806, 6.212], [-9.651, -1.332, 6.213], [-9.651, -6.806, 6.213], [-1.256, -2.356, 6.431], [-1.256, -7.831, 6.431], [-3.881, -2.359, 6.414], [-3.881, -7.834, 6.414], [-9.062, -3.269, 6.679], [-9.062, -8.743, 6.679], [-6.342, -3.267, 6.684], [-6.342, -8.741, 6.684], [-4.527, -4.023, 7.017], [-4.527, -9.497, 7.017], [-0.609, -4.025, 7.02], [-0.609, -9.499, 7.02], [-7.702, -4.616, 7.236], [-7.702, -10.09, 7.236], [-2.568, -5.123, 7.558], [-2.568, -10.597, 7.558], [-9.551, -0.318, 7.774], [-9.551, -5.792, 7.774], [-5.855, -0.319, 7.775], [-5.855, -5.794, 7.775], [-0.764, -3.889, 9.109], [-0.764, -9.363, 9.109], [-4.371, -3.889, 9.109], [-4.371, -9.363, 9.109], [-7.702, -4.581, 9.326], [-7.702, -10.056, 9.326], [-2.568, -4.945, 9.588], [-2.568, -10.419, 9.588], [-5.751, -0.095, 9.769], [-5.751, -5.569, 9.769], [-9.652, -0.095, 9.769], [-9.652, -5.569, 9.769], [-1.223, -0.923, 10.082], [-1.223, -6.397, 10.082], [-3.912, -0.923, 10.082], [-3.912, -6.397, 10.082], [-9.047, -1.821, 10.388], [-9.045, -7.303, 10.415], [-6.355, -1.834, 10.374], [-6.354, -7.316, 10.405], [-4.517, -2.657, 10.666], [-4.522, -8.141, 10.673], [-0.62, -2.665, 10.67], [-0.604, -8.136, 10.662], [-7.704, -3.275, 10.863], [-7.688, -8.784, 10.899], [-2.55, -3.634, 11.152], [-2.57, -9.13, 11.168], [-9.514, -4.3, 11.357], [-9.49, -9.807, 11.404], [-5.911, -4.322, 11.374], [-5.923, -9.829, 11.432], [-0.737, -2.405, 12.758], [-0.743, -7.945, 12.718], [-4.359, -2.403, 12.707], [-4.401, -7.917, 12.74], [-7.72, -3.084, 12.934], [-7.685, -8.608, 13.015], [-2.556, -3.522, 13.207], [-2.568, -9.029, 13.215], [-5.739, -4.166, 13.413], [-5.757, -9.633, 13.516], [-9.616, -4.163, 13.392], [-9.646, -9.618, 13.441], [-1.19, -4.899, 13.803], [-1.2, -10.392, 13.902], [-3.903, -4.94, 13.707], [-3.923, -10.443, 13.702], [-9.03, -0.413, 14.016], [-9.016, -5.897, 13.861], [-6.341, -0.286, 14.443], [-6.348, -5.802, 14.198], [-4.463, -1.347, 14.31], [-4.474, -6.787, 14.274], [-0.599, -1.318, 14.331], [-0.626, -6.779, 14.243], [-7.708, -1.896, 14.467], [-7.716, -7.322, 14.466], [-2.579, -2.06, 14.722], [-2.553, -7.5, 14.659], [-9.439, -2.897, 15.072], [-9.526, -8.225, 15.009], [-5.888, -2.799, 14.88], [-5.852, -8.245, 15.06], [-15.388, -5.374, 16.825], [-12.996, -4.738, 16.73], [-10.57, -4.003, 16.571], [-8.202, -3.352, 16.731], [-15.978, -2.809, 16.757], [-14.823, -7.978, 16.735], [-12.415, -7.306, 16.598], [-9.941, -6.612, 16.793], [-7.538, -5.928, 16.903], [-14.174, -10.544, 16.755], [-11.746, -9.958, 16.684], [-9.332, -9.174, 16.696], [-17.19, -8.52, 16.766], [-13.474, -2.154, 16.65], [-11.153, -12.388, 16.976], [-8.804, -11.678, 16.816], [-16.628, -11.082, 16.538], [-16.922, -4.301, 18.497], [-14.463, -3.709, 18.465], [-12.055, -3.153, 18.473], [-9.635, -2.45, 18.544], [-7.228, -1.743, 18.445], [-16.279, -6.956, 18.527], [-13.86, -6.355, 18.454], [-11.473, -5.661, 18.408], [-9.099, -4.971, 18.477], [-15.689, -9.588, 18.479], [-13.271, -8.89, 18.43], [-10.906, -8.221, 18.45], [-8.437, -7.61, 18.507], [-15.089, -12.119, 18.421], [-12.712, -11.434, 18.516], [-10.261, -10.711, 18.508], [-7.818, -10.14, 18.449], [-15.393, -5.33, 20.241], [-12.977, -4.686, 20.241], [-10.561, -4.042, 20.241], [-8.144, -3.398, 20.241], [-15.997, -2.754, 20.241], [-14.789, -7.907, 20.241], [-12.373, -7.263, 20.241], [-9.956, -6.619, 20.241], [-7.54, -5.974, 20.241], [-14.185, -10.483, 20.241], [-11.769, -9.839, 20.241], [-9.352, -9.195, 20.241], [-17.205, -8.551, 20.241], [-13.581, -2.11, 20.241], [-11.165, -12.415, 20.241], [-8.748, -11.771, 20.241], [-16.601, -11.127, 20.241], [-16.903, -4.364, 22.021], [-14.487, -3.72, 22.021], [-12.071, -3.076, 22.021], [-9.654, -2.432, 22.021], [-7.238, -1.788, 22.021], [-16.299, -6.94, 22.021], [-13.883, -6.296, 22.021], [-11.467, -5.652, 22.021], [-9.05, -5.008, 22.021], [-15.695, -9.517, 22.021], [-13.279, -8.873, 22.021], [-10.863, -8.229, 22.021], [-8.446, -7.585, 22.021], [-15.091, -12.093, 22.021], [-12.675, -11.449, 22.021], [-10.259, -10.805, 22.021], [-7.842, -10.161, 22.021]]}, "structure_relaxed_by_DFT": {"cell_angstrom": [[-10.269, 0.0, 0.0], [0.0, -10.948, 0.0], [0.0, 0.0, 27.521]], "elements": ["N", "N", "N", "N", "N", "N", "Ta", "Ta", "Ta", "Ta", "Ta", "Ta", "N", "N", "N", "N", "N", "N", "N", "N", "Ta", "Ta", "Ta", "Ta", "Ta", "Ta", "N", "N", "N", "N", "N", "N", "N", "N", "N", "N", "N", "N", "Ta", "Ta", "Ta", "Ta", "Ta", "Ta", "N", "N", "N", "N", "N", "N", "N", "N", "Ta", "Ta", "Ta", "Ta", "Ta", "Ta", "N", "N", "N", "N", "N", "N", "N", "N", "N", "N", "N", "N", "Ta", "Ta", "Ta", "Ta", "Ta", "Ta", "N", "N", "N", "N", "N", "N", "N", "N", "Ta", "Ta", "Ta", "Ta", "Ta", "Ta", "N", "N", "N", "N", "N", "N", "Cu", "Cu", "Cu", "Cu", "Cu", "Cu", "Cu", "Cu", "Cu", "Cu", "Cu", "Cu", "Cu", "Cu", "Cu", "Cu", "Cu", "Cu", "Cu", "Cu", "Cu", "Cu", "Cu", "Cu", "Cu", "Cu", "Cu", "Cu", "Cu", "Cu", "Cu", "Cu", "Cu", "Cu", "Cu", "Cu", "Cu", "Cu", "Cu", "Cu", "Cu", "Cu", "Cu", "Cu", "Cu", "Cu", "Cu", "Cu", "Cu", "Cu", "Cu", "Cu", "Cu", "Cu", "Cu", "Cu", "Cu", "Cu", "Cu", "Cu", "Cu", "Cu", "Cu", "Cu", "Cu", "Cu", "Cu", "Cu"], "positions_angstrom": [[-0.776, -5.438, 5.5], [-0.776, -10.912, 5.5], [-4.36, -5.437, 5.501], [-4.36, -10.912, 5.501], [-7.702, -0.649, 5.829], [-7.702, -6.123, 5.829], [-2.567, -0.796, 6.057], [-2.567, -6.27, 6.057], [-5.754, -1.331, 6.212], [-5.754, -6.806, 6.212], [-9.651, -1.332, 6.213], [-9.651, -6.806, 6.213], [-1.256, -2.356, 6.431], [-1.256, -7.831, 6.431], [-3.881, -2.359, 6.414], [-3.881, -7.834, 6.414], [-9.062, -3.269, 6.679], [-9.062, -8.743, 6.679], [-6.342, -3.267, 6.684], [-6.342, -8.741, 6.684], [-4.527, -4.023, 7.017], [-4.527, -9.497, 7.017], [-0.609, -4.025, 7.02], [-0.609, -9.499, 7.02], [-7.702, -4.616, 7.236], [-7.702, -10.09, 7.236], [-2.568, -5.123, 7.558], [-2.568, -10.597, 7.558], [-9.551, -0.318, 7.774], [-9.551, -5.792, 7.774], [-5.855, -0.319, 7.775], [-5.855, -5.794, 7.775], [-0.764, -3.889, 9.109], [-0.764, -9.363, 9.109], [-4.371, -3.889, 9.109], [-4.371, -9.363, 9.109], [-7.702, -4.581, 9.326], [-7.702, -10.056, 9.326], [-2.568, -4.945, 9.588], [-2.568, -10.419, 9.588], [-5.751, -0.095, 9.769], [-5.751, -5.569, 9.769], [-9.652, -0.095, 9.769], [-9.652, -5.569, 9.769], [-1.223, -0.923, 10.082], [-1.223, -6.397, 10.082], [-3.912, -0.923, 10.082], [-3.912, -6.397, 10.082], [-9.048, -1.823, 10.37], [-9.04, -7.305, 10.401], [-6.361, -1.829, 10.358], [-6.36, -7.311, 10.402], [-4.525, -2.651, 10.684], [-4.528, -8.136, 10.696], [-0.621, -2.66, 10.705], [-0.599, -8.13, 10.679], [-7.713, -3.253, 10.879], [-7.69, -8.766, 10.927], [-2.553, -3.613, 11.12], [-2.576, -9.11, 11.137], [-9.517, -4.306, 11.338], [-9.493, -9.808, 11.38], [-5.905, -4.312, 11.338], [-5.912, -9.83, 11.406], [-0.726, -2.453, 12.764], [-0.736, -8.005, 12.71], [-4.377, -2.429, 12.694], [-4.41, -7.954, 12.733], [-7.729, -3.092, 12.9], [-7.693, -8.647, 13.001], [-2.557, -3.507, 13.193], [-2.578, -9.03, 13.198], [-5.72, -4.161, 13.368], [-5.756, -9.638, 13.494], [-9.653, -4.155, 13.384], [-9.656, -9.604, 13.422], [-1.22, -4.928, 13.792], [-1.22, -10.408, 13.915], [-3.903, -4.948, 13.727], [-3.922, -10.463, 13.727], [-9.05, -0.441, 13.982], [-9.038, -5.917, 13.833], [-6.362, -0.293, 14.422], [-6.364, -5.841, 14.048], [-4.479, -1.342, 14.324], [-4.494, -6.767, 14.271], [-0.609, -1.267, 14.356], [-0.647, -6.764, 14.232], [-7.716, -1.917, 14.457], [-7.722, -7.316, 14.461], [-2.6, -2.125, 14.685], [-2.555, -7.564, 14.625], [-9.398, -2.984, 15.066], [-9.53, -8.266, 14.978], [-5.909, -2.846, 14.852], [-5.856, -8.281, 15.038], [-15.361, -5.391, 16.814], [-12.988, -4.72, 16.692], [-10.556, -4.0, 16.559], [-8.16, -3.383, 16.709], [-15.949, -2.809, 16.717], [-14.822, -7.95, 16.695], [-12.42, -7.273, 16.543], [-9.913, -6.672, 16.718], [-7.516, -5.981, 16.886], [-14.176, -10.563, 16.726], [-11.756, -9.975, 16.666], [-9.336, -9.243, 16.646], [-17.194, -8.535, 16.731], [-13.461, -2.121, 16.608], [-11.136, -12.396, 16.938], [-8.79, -11.736, 16.793], [-16.626, -11.137, 16.525], [-16.905, -4.327, 18.442], [-14.454, -3.711, 18.421], [-12.049, -3.151, 18.42], [-9.631, -2.482, 18.499], [-7.218, -1.776, 18.403], [-16.27, -6.979, 18.497], [-13.84, -6.364, 18.413], [-11.444, -5.679, 18.336], [-9.08, -4.998, 18.419], [-15.682, -9.58, 18.419], [-13.272, -8.901, 18.367], [-10.906, -8.246, 18.39], [-8.444, -7.644, 18.454], [-15.078, -12.132, 18.374], [-12.695, -11.451, 18.48], [-10.242, -10.738, 18.46], [-7.803, -10.166, 18.395], [-15.383, -5.349, 20.165], [-12.966, -4.705, 20.165], [-10.55, -4.061, 20.165], [-8.134, -3.417, 20.165], [-15.987, -2.773, 20.165], [-14.779, -7.925, 20.165], [-12.362, -7.281, 20.165], [-9.946, -6.637, 20.165], [-7.53, -5.993, 20.165], [-14.175, -10.501, 20.165], [-11.758, -9.857, 20.165], [-9.342, -9.213, 20.165], [-17.195, -8.569, 20.165], [-13.571, -2.129, 20.165], [-11.154, -12.433, 20.165], [-8.738, -11.789, 20.165], [-16.591, -11.145, 20.165], [-16.893, -4.383, 21.945], [-14.477, -3.739, 21.945], [-12.06, -3.095, 21.945], [-9.644, -2.45, 21.945], [-7.228, -1.806, 21.945], [-16.289, -6.959, 21.945], [-13.873, -6.315, 21.945], [-11.456, -5.671, 21.945], [-9.04, -5.027, 21.945], [-15.685, -9.535, 21.945], [-13.269, -8.891, 21.945], [-10.852, -8.247, 21.945], [-8.436, -7.603, 21.945], [-15.081, -12.111, 21.945], [-12.665, -11.467, 21.945], [-10.248, -10.823, 21.945], [-7.832, -10.179, 21.945]]}, "run_times": ["search of a film's placings with PET-MAD (164 atoms): 156 s on 16 vCPUs (AMD EPYC).", "r²SCAN+rVV10 relaxation of a slab, 5 runs (68 to 164 atoms): 127 to 915 s each on 16 vCPUs (AMD EPYC, Intel Xeon).", "r²SCAN+rVV10 levels of a slab (164 atoms): 181 s on 16 vCPUs (AMD EPYC)."]}